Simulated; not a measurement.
{"formula": "Ca3Tl", "space_group": "Fm-3m", "property": "surface energy and work function", "of": {"face": "(1 1 1)", "terminations": ["half a plane of Ca, with Ca at 1.16 Å and Ca at 2.32 Å beneath it as cut", "half a plane of Ca, with Tl at 1.16 Å beneath it as cut"]}, "method": {"name": "r²SCAN on a slab", "program": "dft", "known_error": "In our r²SCAN tests, work functions were 0.2 eV too low on average and up to 0.7 (37 faces of 16 crystals), and five elements' mean surface energies within 21% of measurement; compounds' are untested."}, "notes": ["The surface stress is rough: in our test on one face of a metal, it went from 0.8 to 1.9 N/m with the mesh and the thickness.", "The cut leaves half of one plane on each side, and a face that ends in a whole plane can have very different values.", "The cut breaks 21.4 Ca–Ca (3.49 to 4.02 Å) and 21.4 Ca–Tl (3.49 to 4.02 Å) bonds per nm², for the two new faces together.", "The slab's two sides differ, so its energy and stress are their means, and any pair of numbers is in the order of the terminations.", "The slab is bare and stoichiometric. A learned potential (PET-OMat) chose its cut and starting positions, from which r²SCAN relaxed it, with its middle held. A reconstruction may have been missed, and no other thickness was tried.", "The values leave out spin–orbit coupling.", "The remaining notes are on the crystal's structure and ground state.", "A real form can lie above another if it is made at high pressure or temperature. DFT can also misrank two forms, as r²SCAN puts rutile above anatase, and hcp Co above bcc."], "caution": "Some of these results are doubtful; see the notes after them.", "values": {"mean_surface_energy_J_per_m2": 0.43, "work_function_eV": [2.91, 2.7], "mean_tensile_surface_stress_averaged_over_directions_N_per_m": 1.6, "outer_atoms_move_out_from_slab_middle_A": [{"Ca": -0.42}, {"Ca": 0.13}]}, "structure": {"cell": {"a": 8.05}, "sites": [["Ca", "4a", 0, 0, 0], ["Ca", "8c", 0.25, 0.25, 0.25], ["Tl", "4b", 0.5, 0.5, 0.5]], "relaxed_in": "r²SCAN", "starting_structure": "a calculated one from the Materials Project", "slab": {"atoms": 24, "thickness_A": 13.9, "surface_cell": {"a": 5.69, "b": 9.86, "gamma": 90.0}}}, "ground_state": {"method": "r²SCAN", "program": "dft", "energy_above_hull_meV_per_atom": 150, "magnetic_order": "none"}, "notes_on_the_results": {"notes": ["Relaxing moves Ca atoms by up to 2.0 Å, so the values are of a face that has rearranged, and may no longer end as it was cut.", "Another cut of this face gives 0.47 J/m², as the mean of its two sides.", "Another cut of this face gives 0.51 J/m².", "The remaining notes are on the crystal's structure and ground state.", "Another structure of this formula, one from OQMD in space group P6_3cm, lies 136 meV per atom below the crystal."]}, "run_times": {"this_property": ["The learned potential PET-OMat, first guess at the structure, which DFT may not use (4 atoms): 8 s on 4 vCPUs (Intel Xeon).", "The learned potential PET-OMat, screening and relaxations of candidate slabs, 3 runs (at most 112 atoms): from 34 s (1 face) to 3.5 min (9 faces) on 16 vCPUs, summing to 5.0 min.", "r²SCAN relaxation in a fixed cell, 5 runs (cell with vacuum): from 14 s (12 atoms, 49 k-points, 5 steps) to 78 s (24 atoms, 28 k-points, 6 steps) on 16 vCPUs, summing to 3.5 min.", "r²SCAN single point, 5 runs: from 16 s (20 atoms, 70 k-points, cell with vacuum) to 63 s (24 atoms, 60 k-points, cell with vacuum) on 16 vCPUs, summing to 3.2 min.", "r²SCAN single point, 4 runs: from 65 s (8 atoms, 833 k-points) to 2.0 min (4 atoms, 1,610 k-points) on 4 vCPUs (Intel Xeon), summing to 5.5 min.", "Together these used 3.5 vCPU-hours.", "These runs were for 5 cuts of its faces together."]}}